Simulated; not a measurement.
{"formula": "Th3Ge2", "space_group": "P4/mbm", "property": "orbital make-up of the electronic states", "method": {"name": "r²SCAN, with Löwdin's projections of the states", "program": "our DFT code", "known_error": "In our tests on 61 crystals, our DFT code and VASP agreed within 0.05 eV on a centre and 1 point on a share nine times in ten, but another choice of orbitals often changes a share by 10 to 60% of itself, and typically moves a centre by 0.1 eV, or by 0.3 for an early metal's d and 0.7 for a metal's p."}, "notes": ["Our DFT code projects the states on free atoms' orbitals, made orthogonal by Löwdin's method, and our own script averages over energy, so counts and shares are approximate.", "A shell's centre is the mean energy of the middle 80% of its filled states, over all its element's atoms, and its marks are the means around their 10% and 90% points. Its count includes its share of the bonds, so a formally empty shell has one too.", "Energies are from the Fermi level, and states are counted down to −12 eV, or −17 for Th 6d, Ge 4s and Ge 4p. A shell may have gaps between its marks, so its centre is a mean and needn't be a level. Weight in a distant band can pull a mark far out, and the centre too.", "Densities of states are of both spins, and are converged to about 5%, except beside narrow peaks and in dips. Those at the Fermi level are averaged over about 0.1 eV, so beside a steep edge they take in its tail.", "The rest of the states lies in shells that aren't named, such as most elements' outer s, or in no orbital, as between the atoms. Most metals' empty p shells aren't projected on, so their neighbours' counts and shares take in part of that weight.", "The d shell of Th is wide enough to take in part of the neighbours' states, so its weight in the filled states and at the Fermi level can be too high.", "The f shell of Th is empty in the free atom, so its count is mixed in from other states, and its weight in the filled states and at the Fermi level depends much on the projection.", "These states are calculated without spin–orbit coupling, which would split Th 5f and Th 6d."], "structure": {"cell": {"a": 8, "c": 4.16}, "sites": [["Th", "2a", 0, 0, 0], ["Th", "4h", 0.1769, 0.6769, 0.5], ["Ge", "4g", 0.3789, 0.8789, 0]], "relaxed_in": "r²SCAN", "starting_structure": "a measured one from the Crystallography Open Database"}, "values": {"filled_shells": {"Th 6d": {"electrons_per_atom": 2.9, "centre_eV": -1.67, "lower_mark_eV": -5.5, "upper_mark_eV": -0.3}, "Th 5f": {"electrons_per_atom": 0.4, "centre_eV": -1.27, "lower_mark_eV": -4.0, "upper_mark_eV": -0.2}, "Ge 4s": {"electrons_per_atom": 1.3, "centre_eV": -8.25, "lower_mark_eV": -9.4, "upper_mark_eV": -6.1}, "Ge 4p": {"electrons_per_atom": 2.7, "centre_eV": -2.27, "lower_mark_eV": -4.1, "upper_mark_eV": -0.9}}, "states_at_the_fermi_level_per_eV_per_atom": 0.82, "mean_states_per_eV_per_atom_in_ranges_from_the_fermi_level": {"−1.5 to 0 eV": 0.92, "−0.3 to 0 eV": 0.9, "0 to 0.3 eV": 0.66, "0 to 1.5 eV": 1.02}, "shares_at_the_fermi_level_percent": {"Th 6d": 67, "Th 5f": 18, "Ge 4p": 7, "Ge 4s": 1, "the rest": 7}, "states_at_the_fermi_level_per_eV_per_atom_of_its_element": {"Th 6d": 0.92, "Th 5f": 0.25, "Ge 4s": 0.017, "Ge 4p": 0.14}}, "ground_state": {"method": "r²SCAN", "program": "our DFT code", "energy_above_hull_meV_per_atom": 0, "magnetic_order": "none"}, "notes_on_the_results": {"notes": ["Within 1.5 eV of the Fermi level the density of states, per eV and atom and averaged over about 0.1 eV, is highest (1.67) at +1.30 eV. Within 1.5 eV of the Fermi level it is lowest (0.56) at +0.45 eV."]}, "run_times": {"this_property": ["Our DFT code, r²SCAN single point with density of states (10 atoms, 225 k-points, 1,296-point k-mesh for the density of states): 20 s on 16 vCPUs (AMD EPYC)."]}}